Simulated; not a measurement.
{"formula": "K2UTiN4", "space_group": "P2/m", "property": "orbital make-up of the electronic states", "method": {"name": "r²SCAN, with Löwdin's projections of the states", "program": "our DFT code", "known_error": "In our tests on 61 crystals, our DFT code and VASP agreed within 0.05 eV on a centre and 1 point on a share nine times in ten, but another choice of orbitals often changes a share by 10 to 60% of itself, and typically moves a centre by 0.1 eV, or by 0.3 for an early metal's d and 0.7 for a metal's p."}, "notes": ["Our DFT code projects the states on free atoms' orbitals, made orthogonal by Löwdin's method, and our own script averages over energy, so counts and shares are approximate.", "A shell's centre is the mean energy of the middle 80% of its filled states, over all its element's atoms, and its marks are the means around their 10% and 90% points. Its count includes its share of the bonds, so a formally empty shell has one too.", "What a shell has below the lowest energy that is counted, as in the 2s bands of N, O and F, is left out, so its count can be short.", "Energies are from the valence-band top, and states are counted down to −12 eV, or −17 for K 3p. A shell may have gaps between its marks, so its centre is a mean and needn't be a level. Weight in a distant band can pull a mark far out, and the centre too.", "In reality the 5f states of U are much changed by spin–orbit coupling and by correlation, which are left out, so their figures are only a rough guide.", "The shares of the highest filled and the lowest empty state are means over any states that are degenerate with them. Those within 0.3 eV can differ, since a flatter band nearby can outweigh that state.", "The rest of the states lies in shells that aren't named, such as most elements' outer s, or in no orbital, as between the atoms. Most metals' empty p shells aren't projected on, so their neighbours' counts and shares take in part of that weight.", "The d shell of U is wide enough to take in part of the neighbours' states, so its weight in the filled states can be too high.", "The remaining notes are on the crystal's structure and ground state.", "In our tests against measurement, r²SCAN bound U₂N₃ too strongly, by 0.12 to 0.15 eV per atom, though it had UN's formation energy right.", "With spin–orbit coupling a gap in r²SCAN is usually too narrow, so it needn't be nearer the real one than the gap without."], "structure": {"cell": {"a": 5.546, "b": 3.397, "c": 6.579, "beta": 106.01}, "sites": [["K", "1a", 0, 0, 0], ["K", "1e", 0.5, 0.5, 0], ["U", "1f", 0, 0.5, 0.5], ["Ti", "1g", 0.5, 0, 0.5], ["N", "2m", 0.2342, 0, 0.6648], ["N", "2n", 0.2753, 0.5, 0.3373]], "relaxed_in": "r²SCAN", "starting_structure": "a calculated one from the Alexandria database"}, "values": {"filled_shells": {"K 3p": {"electrons_per_atom": 6.0, "centre_eV": -14.5, "lower_mark_eV": -15.2, "upper_mark_eV": -13.9}, "U 6d": {"electrons_per_atom": 1.9, "centre_eV": -3.43, "lower_mark_eV": -4.5, "upper_mark_eV": -1.8}, "U 5f": {"electrons_per_atom": 2.6, "centre_eV": -1.89, "lower_mark_eV": -3.7, "upper_mark_eV": -0.8}, "Ti 3d": {"electrons_per_atom": 2.2, "centre_eV": -2.81, "lower_mark_eV": -4.7, "upper_mark_eV": -1.4}, "N 2p": {"electrons_per_atom": 4.0, "centre_eV": -2.48, "lower_mark_eV": -4.0, "upper_mark_eV": -0.9}}, "shares_within_0.3_eV_of_the_valence_band_top_percent": {"N 2p": 59, "U 5f": 29, "Ti 3d": 2, "U 6d": 1, "the rest": 9}, "shares_within_0.3_eV_of_the_conduction_band_bottom_percent": {"U 5f": 72, "Ti 3d": 19, "N 2p": 4, "the rest": 4}, "shares_of_the_highest_filled_state_percent": {"N 2p": 59, "U 5f": 33, "the rest": 8}, "shares_of_the_lowest_empty_state_percent": {"U 5f": 63, "Ti 3d": 28, "N 2p": 3, "the rest": 6}}, "ground_state": {"method": "r²SCAN", "program": "our DFT code", "energy_above_hull_meV_per_atom": 28, "magnetic_order": "none"}, "notes_on_the_results": {"notes": ["The highest energy at which K 3p holds most of the states is −14.01 eV, with no empty range between that and the next filled states.", "The remaining notes are on the crystal's structure and ground state.", "At its size, the gap in r²SCAN is typically 20 to 40% too narrow, by our tests, and can be under half the real one."]}, "run_times": {"this_property": ["Our DFT code, r²SCAN single point with density of states (8 atoms, 270 k-points, 1,584-point k-mesh for the density of states): 23 s on 16 vCPUs (Intel Xeon)."]}}